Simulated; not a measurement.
{"formula": "Ba2AgSb", "space_group": "Amm2", "property": "Bader charges", "method": {"name": "r²SCAN+rVV10, with Bader's analysis of the density", "program": "our DFT code", "known_error": "In our tests on over 100 crystals, our DFT code's and VASP's mean charges of an element differed by 0.01 e in the median, and by about 0.3 e at most, in perchlorates, where our DFT code's match a calculation with all the electrons."}, "notes": ["A Bader charge is not an oxidation state: in a salt it's usually smaller, and in an alloy it also counts how the atoms share the space.", "Our own script averages the atoms' charges, and gives any maximum of the density on a bond between two like atoms of a non-metal or metalloid to those atoms.", "Electrons between the atoms, as in an electride, count as an atom's unless the density has a maximum there.", "The values leave out spin–orbit coupling."], "caution": "The crystal's structure or ground state is in some doubt; see the notes after the results.", "values": {"mean_charges_e": {"Ba": 1.22, "Ag": -0.94, "Sb": -1.51}, "mean_basin_volumes_Å3": {"Ba": 31.7, "Ag": 38.3, "Sb": 46.9}}, "structure": {"cell": {"a": 4.943, "b": 4.76, "c": 12.625}, "sites": [["Ba", "2a", 0, 0, 0], ["Ba", "2b", 0.5, 0, 0.2729], ["Ag", "2a", 0, 0, 0.709], ["Sb", "2b", 0.5, 0, 0.5606]], "relaxed_in": "r²SCAN+rVV10", "starting_structure": "a calculated one from the Alexandria database"}, "ground_state": {"method": "r²SCAN+rVV10", "program": "our DFT code", "energy_above_hull_meV_per_atom": 96, "magnetic_order": "none"}, "notes_on_the_results": {"notes": ["The remaining notes are on the crystal's structure and ground state.", "Another structure of this formula, one from the Materials Project in space group Fm-3m, lies 47 meV per atom below the crystal.", "The ground state's bands, in r²SCAN+rVV10, touch or overlap only slightly, and that functional can close a real gap."]}, "run_times": {"this_property": ["Our DFT code, r²SCAN+rVV10 single point with Bader charges (4 atoms, 270 k-points): 17 s on 4 vCPUs (AMD EPYC)."]}}